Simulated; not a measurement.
{"formula": "RbNpO2(CO3)", "space_group": "Pmn2_1", "property": "Mössbauer parameters", "of": {"nucleus": "237Np"}, "method": {"name": "r²SCAN", "program": "dft", "known_error": "In our tests its isomer shifts missed 6 measured ones by 6 mm/s on average, of a range of 92."}, "notes": ["The parameters are for atoms at rest. They are calculated with harder PAW data than usual. Velocities are for the γ ray of 59.54 keV. They are calculated without the U, on the structure and in the magnetic order that r²SCAN+U gave. The coupling is eQVzz, for the ground level's tabulated quadrupole moment Q of +3886 mb (Stone, IAEA, INDC(NDS)-0833, 2021).", "The isomer shift is against NpAl₂, from the density at the nucleus by a straight line that is fitted to the measured shifts of 6 sites. So few sites, of which only one is in a metal, make the known error itself unsure. The one of Np(VI) was missed by 16 mm/s when it was left out of the fit. We haven't compared this nucleus's calculated couplings with measured ones.", "Spin–orbit coupling is left out, which can move the gradients at and beside Np. In our tests it moved some heavy elements' by next to nothing, and Bi's in Bi₂Se₃ by over half.", "The gradients are those of the magnetic state, whose order, uneven filling of the orbitals or slight distortion can give a site a gradient or an asymmetry that the structure's symmetry forbids.", "The remaining notes are on the crystal's structure and ground state.", "The ground state's moments on neptunium are the spins alone, without the orbital moments that spin–orbit coupling brings. The real moments on neptunium, and their order, may be quite different, or they may vanish.", "r²SCAN+U can choose the wrong magnetic order, or give one to a crystal that really has none."], "caution": "The crystal's structure or ground state is in some doubt; see the notes after the results.", "values": {"sites": {"Np": {"isomer_shift_mm_per_s": -18, "quadrupole_coupling_mm_per_s": null}}}, "structure": {"cell": {"a": 4.937, "b": 4.413, "c": 13.061}, "sites": [["Rb", "2a", 0, 0.1143, 0], ["Np", "2a", 0, 0.6292, 0.275], ["C", "2a", 0, 0.7485, 0.7769], ["O", "2a", 0, 0.4568, 0.7882], ["O", "2a", 0, 0.6124, 0.135], ["O", "2a", 0, 0.6476, 0.4149], ["O", "4b", 0.2305, 0.8793, 0.7724]], "relaxed_in": "r²SCAN+U (U = 1 eV on Np)", "starting_structure": "a guess, made by putting other elements into another crystal's structure, and relaxing or resizing it with learned potentials"}, "ground_state": {"method": "r²SCAN+U", "program": "dft", "energy_above_hull_meV_per_atom": 0, "magnetic_order": "ferromagnetic", "kind_of_order_is_decided_in_this_method": false}, "notes_on_the_results": {"notes": ["At Np the calculation gives a quadrupole coupling eQVzz of +127.94 mm/s, from Vzz = +65.4 along c (towards a neighbouring O) and η = 0.32, with Vzz in 10²¹ V/m².", "No quadrupole coupling is given as a value, since the f shell may be partly filled, and this calculation can't be relied on for which of its orbitals are filled.", "No hyperfine field is given, since at Np it usually comes mostly from the 5f electrons' orbital moment, which needs spin–orbit coupling.", "The remaining notes are on the crystal's structure and ground state.", "The magnetic order is undecided, since the lowest states are too close to rank with confidence.", "The electrons with a U may settle in several states, and this is the lowest that a search found in this cell."]}, "run_times": {"this_property": ["r²SCAN single point (16 atoms, 40 k-points, spin-polarised): 73 s on 4 vCPUs (Intel Xeon).", "r²SCAN single point (16 atoms, 168 k-points, spin-polarised): 43 s on 16 vCPUs (Intel Xeon).", "r²SCAN single point with electric field gradients (16 atoms, 168 k-points, spin-polarised, 800 eV cutoff): 3.3 min on 16 vCPUs (Intel Xeon).", "Together these used 69 vCPU-minutes."]}}